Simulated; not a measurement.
{"formula": "TlCrP2O7", "space_group": "P2_1/c", "property": "effective masses", "method": {"name": "r²SCAN+U without spin–orbit coupling or phonons, as the bare bands' conductivity masses, averaged over each edge's carriers at 300 K", "program": "The DFT code and BoltzTraP2 26.3.1"}, "notes": ["A carrier's mass is the harmonic mean over directions.", "The distance to the next band is the least at one k-point, among the states within 0.1 eV of the edge.", "The moments are held in their order, which a real crystal may have lost at 300 K. Another order, even of nearly the same energy, can halve or double a heavy mass.", "Values are capped at 50 mₑ. A heavier mass is only rough, and the interpolation's noise can make it far too light.", "These masses can depend strongly on the U, and with the same U two codes differed by a quarter in one of our tests. Real carriers in such a crystal may hop as small polarons, which are left out.", "Coordinates of k are in the reciprocal axes of the conventional cell.", "The remaining notes are on the crystal's structure and ground state.", "In our tests on oxides, the gap in r²SCAN with a U missed measured ones by 0.5 eV on average, and was about as often too wide as too narrow.", "r²SCAN+U can choose the wrong magnetic order, or give one to a crystal that really has none."], "caution": "Some of these results are doubtful; see the notes after them.", "structure": {"cell": {"a": 7.481, "b": 9.924, "c": 8.235, "beta": 106.01}, "sites": [["Tl", "4e", 0.181, 0.1857, 0.05], ["Cr", "4e", 0.2377, 0.6006, 0.2613], ["P", "4e", 0.1317, 0.5958, 0.8331], ["P", "4e", 0.4344, 0.633, 0.6891], ["O", "4e", 0.0078, 0.5022, 0.2758], ["O", "4e", 0.0868, 0.7368, 0.7575], ["O", "4e", 0.1446, 0.5895, 0.017], ["O", "4e", 0.3168, 0.6044, 0.5116], ["O", "4e", 0.3314, 0.5546, 0.811], ["O", "4e", 0.371, 0.0745, 0.7672], ["O", "4e", 0.4446, 0.7185, 0.2401]], "relaxed_in": "r²SCAN+U (U = 1 eV on Cr)", "starting_structure": "a measured one from the Crystallography Open Database"}, "values": {"electron_mass_mₑ": 5.0, "electron_masses_by_direction_mₑ": {"along b": 2.2, "along a": 7.0, "normal to the ab plane": "over 50"}, "electron_density_of_states_mass_mₑ": 7.2, "effective_density_of_conduction_states_at_300_K_per_cm3": 4.8e+20, "conduction_bottom_at": "zone-boundary point k = (0, 0, 0.5)", "distance_to_the_next_conduction_band_of_its_spin_eV": 0.0, "hole_mass_mₑ": 19, "hole_masses_by_direction_mₑ": {"along b": 14, "at 2° from c": 19, "at 2° from the normal to the bc plane": 33}, "hole_density_of_states_mass_mₑ": 15, "effective_density_of_valence_states_at_300_K_per_cm3": 1.5e+21, "valence_top_at": "near k = (0.21, 0, 0.36)", "distance_to_the_next_valence_band_of_its_spin_eV": 0.0}, "ground_state": {"method": "r²SCAN+U", "program": "dft", "energy_above_hull_meV_per_atom": 0, "magnetic_order": "antiferromagnetic"}, "notes_on_the_results": {"notes": ["Electrons, whose edge lies at the zone-boundary point k = (0, 0, 0.5): 2.22 mₑ along b, 6.98 along a and over 370 normal to the ab plane, with a harmonic mean of 5.03. Their density-of-states mass, with all bands and valleys, is 7.19 mₑ. At the edge's own wavevector, the next band of its spin lies 0.19 eV higher. Among the states within 0.1 eV of the edge, that vertical distance falls to zero.", "HSE06 puts the valence top at zone-boundary point k = (0.5, 0, 0), so the holes' masses may differ from these."], "on_the_method": {"known_error": "We have no test on magnets or on bands as narrow as its electrons' and holes', whose masses depend strongly on the functional and the U, and whose real carriers often hop as small polarons."}}, "run_times": {"this_property": ["r²SCAN+U single point with band energies, 7 runs (44 atoms, 72 k-points, spin-polarised): from 65 s (bands at 9 k-points) to 10 min (bands at 320 k-points) on 16 vCPUs (AMD EPYC), summing to 34 min.", "BoltzTraP2, band interpolation and Boltzmann transport (44 atoms, 20 bands, 478 irreducible k-points): 18 s on 4 vCPUs (AMD EPYC).", "Together these used 9.0 vCPU-hours."]}}